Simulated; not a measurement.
{"formula": "Sn2S3", "space_group": "Pnma", "property": "point defect", "of": {"defect": "Se on S's site", "site": ["S", "4c", 0.2844, 0.25, 0.7122]}, "method": {"name": "HSE06 supercell at one k-point, with the atoms relaxed from where r²SCAN+rVV10 left them after a search in PBEsol, and corrected for its size, with r²SCAN+rVV10's changes of energy in a larger supercell of 120 atoms", "program": "VASP 6.6.1, with our DFT code for the band gap and the permittivities, and pydefect 0.10.1 for the correction", "known_error": "This sort of defect wasn't checked systematically, but donors' levels deeper than 0.1 eV were 0.3 eV from measured ones on average, and anion vacancies' 0.5 eV; those tests had no larger supercell and no relaxation in the hybrid."}, "notes": ["An electron that might trap itself beside it wasn't sought. Only the nearest neighbours are listed, so longer bonds may be left out. An element's sites are numbered in the order in which the structure lists them."], "caution": "Some of these results are doubtful; see the notes after them.", "values": {"host_band_gap_eV": 1.33, "stable_charges": [0], "transition_levels": []}, "structure": {"cell": {"a": 8.974, "b": 3.758, "c": 14.084}, "sites": [["Sn", "4c", 0.0213, 0.25, 0.1682], ["Sn", "4c", 0.163, 0.25, 0.5517], ["S", "4c", 0.0199, 0.25, 0.3935], ["S", "4c", 0.1633, 0.25, 0.996], ["S", "4c", 0.2844, 0.25, 0.7122]], "relaxed_in": "r²SCAN+rVV10", "starting_structure": "a measured one from the Crystallography Open Database"}, "ground_state": {"method": "r²SCAN+rVV10", "program": "our DFT code", "energy_above_hull_meV_per_atom": 0, "magnetic_order": "none"}, "notes_on_the_results": {"notes": ["Charges from +2 to −2 were calculated, in a supercell of 60 atoms whose images lie 9.7 Å apart. There, at one mean-value k-point, away from Γ, VASP relaxed 63 defect structures with PBEsol, and then, with r²SCAN+rVV10, the best at each charge that the defect held. A relaxation stops, often at its first step in the second functional, once it is predicted to gain under 4 meV more in the first or 8 meV in the second, and that gain is counted. One that runs out of steps may have up to 50 meV left. The size correction (after Kumagai and Oba) uses a static permittivity of 16 to 21 by axis. Each of three sites of S had its own search through the charges. The numbers here are for the site S3, on which the defect costs least in r²SCAN+rVV10, to within 0.1 eV, in mid-gap.", "VASP then relaxed the perfect cell and four of the defect's structures in HSE06, on the same lattice but without dispersion forces. The perfect cell's atoms moved by up to 0.04 Å, which gained 0.09 eV, and the defect's structures were given the same moves beforehand. The valence-band top is the perfect cell's highest level, moved by r²SCAN's step from its k-point to the true top. The gap of 1.33 eV is HSE06's by our DFT code on r²SCAN's structure, plus the 0.09 eV by which relaxing widened it at the cell's k-point. These values leave out spin–orbit coupling, which hardly changes the ground state's gap.", "A carrier is widely spread in the hybrid. In so small a cell its exchange with itself and the size correction then make its level too deep, so that isn't settled.", "A charge of +1 isn't counted, since its last carriers are probably the band's own, which only so small a cell holds near the defect.", "With r²SCAN+rVV10, VASP also relaxed the states that are stable or nearly so in a larger supercell, of 120 atoms whose images lie 14.4 Å apart, and corrected them likewise. That changed their energies by −0.07 eV at +1 and −0.01 eV at 0. HSE06 wasn't run in that cell, and its energies at those charges are given the same changes.", "As the Fermi level rises through the gap, the defect's charge seems to go from +1 to 0. (+1/0) isn't settled, and came out 0.01 eV above the valence-band top and 1.32 eV below the conduction-band bottom. No negative state was found to be stable in the gap (though the crossing (0/−2) lies only 0.06 eV inside the conduction band).", "Counting from the valence-band top, the study from r²SCAN+rVV10's energies, in HSE06's gap of 1.24 eV on r²SCAN's structure, has no level in the gap.", "At a charge of 0, it has 3 Sn at 2.60 to 2.75 Å, where S had 3 Sn at 2.49 to 2.63 Å. At a charge of +1, with one unpaired electron, it has 3 Sn at 2.63 to 2.75 Å, where S had 3 Sn at 2.49 to 2.63 Å.", "The defect's own relaxation in HSE06 gained 0.06 eV at +2, 0.02 eV at +1, 0.03 eV at 0 and 0.14 eV at −2. At a charge of +1 a carrier has a wide orbital, which in so small a cell gains up to 0.09 eV too much by exchange with itself, so it may be bound that much less.", "The levels on the other sites are only for information, and are from r²SCAN+rVV10's energies in the first supercell, counted from HSE06's valence-band top. On S1 it costs 0.01 eV more in mid-gap, and has no level in the gap. On S2 it costs 0.01 eV more in mid-gap, and has no level in the gap.", "The remaining notes are on the crystal's structure and ground state.", "At its size, the gap in r²SCAN+rVV10 is typically 20 to 40% too narrow, by our tests, and can be under half the real one."]}, "run_times": {"this_property": ["Our DFT code, r²SCAN single point, 2 runs (20 atoms): 13 s (20 k-points) and 23 s (84 k-points) on 4 vCPUs (AMD EPYC).", "Our DFT code, r²SCAN single point with band energies, 3 runs (20 atoms, 48 k-points): from 8 s (bands at 18 k-points) to 13 s (bands at 75 k-points) on 16 vCPUs (AMD EPYC), summing to 31 s.", "Our DFT code, r²SCAN single point with band energies, 2 runs (20 atoms): 23 s (48 k-points, bands at 5 k-points) and 55 s (42 k-points, bands at 4 k-points) on 4 vCPUs (AMD EPYC).", "Our DFT code, HSE06 single point with band energies (20 atoms, 32 k-points, bands at 6 k-points): 1.7 min on 32 vCPUs (AMD EPYC).", "Our DFT code, r²SCAN DFPT Γ-point phonons, permittivity and Born charges with their ground state (20 atoms, 48 k-points, further k-points of its own for the field's response): 94 s on 16 vCPUs (AMD EPYC).", "pydefect, finite-size charge corrections, 64 runs: 2 to 4 s each on 4 vCPUs, summing to 2.2 min.", "Its runs, timed or not, include those on the perfect crystal, and the semilocal search for the defect's structures."]}}